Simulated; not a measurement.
{"formula": "SrIn2Se2S2", "space_group": "Cccm", "property": "Seebeck coefficient against doping and temperature", "of": {"carriers": "electrons"}, "method": {"name": "Boltzmann equation at a constant relaxation time, on r²SCAN's bands with spin–orbit coupling and without rVV10", "program": "The DFT code and BoltzTraP2 26.3.1", "known_error": "In our only tests with gaps over 1 eV in r²SCAN, on three oxides and TiCoSb, whose gaps reach 2.2 eV, it fell short of all 14 measured coefficients, typically by a third. Our checks add no k-points between the lines that a note describes, so a value can occasionally be off by several times what they show, above all where many bands cross near an edge, as in a supercell."}, "notes": ["Each mass is that of one parabolic band with as many electrons and the same conductivity or Seebeck coefficient.", "The values without an axis are for grains of all orientations side by side.", "While one sign of carrier conducts, the coefficient depends on how the relaxation time changes with energy, and not on its length. The second set of values has scattering in proportion to the density of states, which in doped crystals missed measurements by more, nearly always falling short, and sometimes had the wrong sign.", "The highest power factor is sought among the dopings of 10¹⁷ to 10²¹ per cm³ that give the coefficient the carriers' own sign, and leave the Fermi level within 0.5 eV of the gap.", "Doping only moves the Fermi level in the static crystal's bands, which is crude at 10²¹ per cm³. Phonon drag and polarons are left out, and whether the crystal can be so doped or so heated isn't calculated.", "The remaining notes are on the crystal's structure and ground state.", "The gap in r²SCAN+rVV10 is typically 20 to 30% too narrow, by our tests."], "values": {"net_doping_per_cm3": [1e+18, 1e+19, 1e+20, 1e+21], "seebeck_coefficient_microvolt_per_K": {"300 K": [-398, -231, -129, -31], "600 K": [-572, -379, -208, -67], "900 K": [-648, -451, -262, -104]}, "seebeck_coefficient_with_scattering_by_density_of_states_microvolt_per_K": {"300 K": [-286, -103, -20, 10], "600 K": [-420, -228, -79, -8], "900 K": [-511, -315, -139, -32]}, "seebeck_coefficient_by_axis_microvolt_per_K": {"a": {"300 K": [-412, -246, -140, -30], "600 K": [-587, -393, -217, -67], "900 K": [-657, -460, -269, -105]}, "b": {"300 K": [-368, -195, -87, -55], "600 K": [-522, -330, -168, -92], "900 K": [-618, -422, -241, -120]}, "c": {"300 K": [-389, -222, -123, -25], "600 K": [-561, -368, -199, -58], "900 K": [-637, -440, -252, -92]}}, "conductivity_over_relaxation_time_1e18_per_ohm_m_s": {"300 K": [0.091, 0.85, 6.7, 43], "600 K": [0.066, 0.65, 5.8, 38], "900 K": [0.052, 0.51, 4.8, 34]}, "conductivity_over_relaxation_time_by_axis_1e18_per_ohm_m_s": {"a": {"300 K": [0.15, 1.5, 13, 93], "600 K": [0.13, 1.2, 12, 82], "900 K": [0.1, 1.0, 9.9, 73]}, "b": {"300 K": [0.054, 0.47, 2.7, 9.8], "600 K": [0.027, 0.26, 2.0, 10], "900 K": [0.018, 0.17, 1.5, 9.8]}, "c": {"300 K": [0.066, 0.61, 4.5, 25], "600 K": [0.044, 0.43, 3.8, 23], "900 K": [0.033, 0.33, 3.0, 20]}}, "fermi_level_above_the_conduction_band_bottom_eV": {"300 K": [-0.04, 0.03, 0.12, 0.31], "600 K": [-0.18, -0.06, 0.08, 0.29], "900 K": [-0.35, -0.17, 0.02, 0.27]}, "conductivity_mass_in_electron_masses": {"300 K": [0.31, 0.33, 0.42, 0.66], "600 K": [0.43, 0.44, 0.48, 0.74], "900 K": [0.55, 0.55, 0.58, 0.82]}, "seebeck_mass_in_electron_masses": {"300 K": [0.47, 0.58, 1.1, 1.0], "600 K": [0.92, 0.95, 1.1, 1.1], "900 K": [1.1, 1.1, 1.2, 1.3]}, "highest_power_factor_over_relaxation_time_1e10_W_per_m_K2_s": {"300 K": 12, "600 K": 29, "900 K": 44}, "doping_at_that_power_factor_per_cm3": {"300 K": 2e+20, "600 K": 3e+20, "900 K": 4e+20}, "seebeck_coefficient_at_that_power_factor_microvolt_per_K": {"300 K": -101, "600 K": -147, "900 K": -161}, "gap_of_these_bands_eV": 2.45}, "structure": {"cell": {"a": 6.661, "b": 10.644, "c": 10.784}, "sites": [["Sr", "4a", 0, 0, 0.25], ["In", "8l", 0.0028, 0.2769, 0], ["Se", "8k", 0.25, 0.25, 0.318], ["S", "8l", 0.2146, 0.0763, 0]], "relaxed_in": "r²SCAN+rVV10", "starting_structure": "a calculated one, made by putting other elements into a structure from the Materials Project or the Crystallography Open Database and relaxing it with the learned potential PET-OMat"}, "ground_state": {"method": "r²SCAN+rVV10", "program": "dft", "energy_above_hull_meV_per_atom": 13, "magnetic_order": "none"}, "notes_on_the_results": {"notes": ["The bands have a gap of 2.45 eV, against a gap of 2.46 eV without spin–orbit coupling.", "Within 0.3 eV of their bottom, the conduction bands have minima at Γ (one valley) and at a point near k = (0.5, 0, 0) (2 valleys, 0.08 eV higher). Here k is in the reciprocal axes of the conventional cell. Valleys with a barrier of under 15 meV between them count as one. Where two bands cross, the interpolation can make the crossing look like a valley.", "The sums count the calculated bands' states within 1.2 eV of the band edges, with BoltzTraP2's limit on the Fermi function's argument (fd._FD_XMAX) set to 60. For the second set, our script finds the mean squared velocity at each energy in bins of 0.005 meV, on up to eight randomly shifted k-meshes.", "BoltzTraP2 interpolated the bands from 554 k-points that symmetry leaves distinct, and misses further points near the edges by about 1 meV. The crystal's lattice planes lie up to 10.8 Å apart, so each k-point near a band edge was put on a line of 12 across the zone, at right angles to those planes. As a check, the sums were repeated with lines of half as many, and with a Fourier series that is smoother from one line to the next, each time with other random shifts. That changes the given tables of Seebeck coefficients and conductivities by 2% or less, with a coefficient's size taken as at least 86 μV/K and at most 500."]}, "run_times": {"this_property": ["r²SCAN single point, 2 runs (14 atoms): 10 s (32 k-points) and 25 s (108 k-points) on 4 vCPUs (AMD EPYC).", "r²SCAN single point with band energies (14 atoms, 32 k-points, bands at 55 k-points): 10 s on 16 vCPUs (AMD EPYC).", "r²SCAN single point with band energies (14 atoms, 32 k-points, bands at 18 k-points): 17 s on 4 vCPUs (AMD EPYC).", "r²SCAN+SOC single point with band energies, 3 runs (14 atoms, 32 k-points): from 26 s (bands at 26 k-points) to 1.7 min (bands at 129 k-points) on 16 vCPUs (Intel Xeon), summing to 3.6 min.", "r²SCAN+SOC single point with band energies, 2 runs (14 atoms, 32 k-points): 60 s (bands at 155 k-points) and 2.0 min (bands at 154 k-points) on 16 vCPUs (Intel Xeon).", "BoltzTraP2, band interpolation and Boltzmann transport, 3 runs (14 atoms, 14 bands): from 17 s to 17 s (both of those: 554 irreducible k-points) on 4 vCPUs (AMD EPYC), summing to 51 s.", "BoltzTraP2, band interpolation and search for valleys (14 atoms, 14 bands, 251 irreducible k-points): 2 s on 4 vCPUs (Intel Xeon).", "Together these used 1.9 vCPU-hours."]}}